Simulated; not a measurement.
{"formula": "Os", "space_group": "P6_3/mmc", "property": "the elastic constants, and the bulk, shear and Young's moduli, in a hybrid", "method": {"name": "small strains in a hybrid, starting from the crystal as relaxed in r²SCAN0", "program": "dft", "run_in": "r²SCAN0", "as_run": ["The DFT code strained the relaxed crystal in r²SCAN0. Its stresses are corrected for a coarse k-mesh by runs of r²SCAN. r²SCAN has next to no gap there, so that correction is rough. With unscreened exchange a metal's shear constants may be further off."], "in_general": "The crystal is strained slightly along each independent direction, in the hybrid that relaxed it and its own magnetic order. Each cell's atoms are relaxed on a coarse k-mesh, and r²SCAN's change of stress on a fine one corrects for that, except in a magnetic or correlated insulator, or where a strain nearly closes r²SCAN's gap. The moduli are Hill's means at 0 K. The DFT code relaxes the crystal and each strained cell's atoms, and gives the stresses. Our own scripts combine them and fit the constants."}, "caution": "Some of these results are doubtful; see the notes after them.", "structure": {"cell": {"a": 2.718, "c": 4.273}, "sites": [["Os", "2c", "1/3", "2/3", 0.25]], "relaxed_in": "r²SCAN0", "starting_structure": "a measured one from the Crystallography Open Database"}, "values": {"bulk_modulus_in_GPa": 480, "shear_modulus_in_GPa": 324, "Young's_modulus_in_GPa": 794}, "notes_on_the_results": {"notes": ["The DFT code strained the relaxed crystal in r²SCAN0. Its stresses are corrected for a coarse k-mesh by runs of r²SCAN. r²SCAN has next to no gap there, so that correction is rough. With unscreened exchange a metal's shear constants may be further off.", "Elastic constants in GPa (atoms relaxed under strains of about 2%, x along a and y in the plane of a and b): C₁₁ = 891, C₁₂ = 252, C₁₃ = 261, C₃₃ = 996, C₄₄ = 318.", "A polycrystal, by Hill's mean: bulk modulus 480 GPa, shear modulus 324 GPa, Young's modulus 794 GPa, Poisson's ratio 0.22.", "With 2,560 k-points on the coarse mesh in place of 1,764, the bulk and shear moduli are 480 and 332 GPa, and single strains' stiffnesses move by up to 3%.", "Held at the hybrid's lattice and not its own, and with its atoms relaxed, r²SCAN gives a bulk modulus of 484 GPa and a shear modulus of 304 GPa."], "on_the_method": {"caveats": ["With 2,560 k-points on the coarse mesh in place of 1,764, the bulk and shear moduli are 480 and 332 GPa, and single strains' stiffnesses move by up to 3%."]}}, "run_times": {"this_calculation": ["r²SCAN relaxation in a fixed cell for the elastic constants, 5 runs (2 atoms, 17,100 k-points): from 5 s (1 step) to 50 s (3 steps) on 16 vCPUs, summing to 94 s.", "r²SCAN0 relaxation in a fixed cell for the elastic constants, 4 runs (2 atoms, 1,764 k-points): from 48 s (1 step) to 5.3 min (3 steps) on 16 vCPUs (Intel Xeon), summing to 13 min.", "r²SCAN single point for the elastic constants, 10 runs (2 atoms): from 2 s (1,764 k-points) to 10 s (2,560 k-points) on 4 vCPUs (Intel Xeon), summing to 56 s.", "r²SCAN single point for the elastic constants, 2 runs (2 atoms, 17,100 k-points): 17 to 26 s each on 16 vCPUs (Intel Xeon).", "r²SCAN0 single point for the elastic constants, 4 runs (2 atoms, 2,560 k-points): 52 s to 3.9 min each on 16 vCPUs, summing to 8.6 min.", "Together these used 6.4 vCPU-hours."]}}